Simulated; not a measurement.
{"formula": "Mg6CoVO8", "space_group": "P4/mmm", "property": "refractive index and optical absorption", "method": {"name": "r²SCAN+U by independent particles, moved to HSE06's gap, without excitons, local fields, phonons or spin–orbit coupling", "program": "dft", "known_error": "We have no test on magnets, and in our tests on 54 other crystals with direct gaps over 1.2 eV, it missed the refractive index measured below the gap by 3% on average."}, "notes": ["In a magnet one shift for all transitions is crude, and those within an ion's own shell, which colour many such crystals, are missing.", "HSE06 can hold up moments and open a false gap in a compound that is really a metal, as many with one d electron or a mixed valence are.", "The onsets share the error of HSE06's gap. In our tests on 44 magnetic insulators of 3d metals, HSE06 missed the measured gap, mostly an edge of absorption, by 0.7 eV on average, and was usually too wide.", "The remaining notes are on the crystal's structure and ground state.", "In our tests on oxides, the gap in r²SCAN with a U missed measured ones by 0.5 eV on average, and was about as often too wide as too narrow.", "r²SCAN+U can choose the wrong magnetic order, or give one to a crystal that really has none."], "caution": "Some of these results are doubtful; see the notes after them.", "structure": {"cell": {"a": 4.235, "c": 8.453}, "sites": [["Mg", "1a", 0, 0, 0], ["Mg", "1b", 0, 0, 0.5], ["Mg", "4i", 0, 0.5, 0.2484], ["Co", "1c", 0.5, 0.5, 0], ["V", "1d", 0.5, 0.5, 0.5], ["O", "2e", 0, 0.5, 0.5], ["O", "2f", 0, 0.5, 0], ["O", "2g", 0, 0, 0.25], ["O", "2h", 0.5, 0.5, 0.2478]], "relaxed_in": "r²SCAN+U (U = 2.3 eV on Co and 1 eV on V)", "starting_structure": "a calculated one from the Materials Project"}, "values": {"refractive_index_at_long_wavelengths": 1.84, "electronic_permittivity": 3.37, "refractive_index_at_589_nm": 1.93, "refractive_index_at_589_nm_by_polarisation": {"across c": 1.84, "along c": 2.09}, "birefringence_at_long_wavelengths": 0.067, "birefringence_at_589_nm": 0.246, "abbe_number": null, "onset_of_direct_absorption_at_1_per_μm_eV": 2.47, "onset_above_band_gap_eV": 0.19, "onset_of_direct_absorption_at_10_per_μm_eV": 2.51, "direct_absorption_at_589_nm_per_μm": 0, "efficiency_of_an_ideal_solar_cell_0.5_μm_thick_by_direct_absorption_percent": 4.7}, "ground_state": {"method": "r²SCAN+U", "program": "dft", "energy_above_hull_meV_per_atom": 71, "magnetic_order": "antiferromagnetic"}, "notes_on_the_results": {"notes": ["Every transition is moved up by 1.15 eV, which makes the least direct gap 2.36 eV, as in HSE06. The band gap in HSE06 is 2.27 eV, and without phonons nothing is absorbed between the two. The calculated cell, of 32 atoms, is nearly 16 copies of a smaller one, whose bands it folds together, so the least direct gap here may be an indirect gap of that smaller cell.", "The transition across r²SCAN+U's least direct gap is forbidden or nearly so: its Kane energy 2|p|²/m is under 0.01 eV. No transition at that point up to 3.0 eV higher has a mean Kane energy of 1 eV.", "Some polarisation reaches 1 per μm at 2.46 eV, but from 2.71 to 3.72 eV none does, and only at 3.77 eV do they all. By axis, it is first reached at 3.73 eV across c and 2.46 eV along c. In between, the strongest absorption falls back to 0.00 per μm, at 3.01 eV.", "Up to 9 eV, the mean ε₂, smoothed by 0.1 eV, has peaks of 1.8 at 2.6 eV, 1.7 at 5.6 eV and 1.3 at 6.4 eV.", "The mean index rises by 0.3066 from 656 to 486 nm, for an Abbe number of 3.0, which doesn't count, since the crystal absorbs at or near those wavelengths.", "Sunlight (AM1.5G) offers 9.4 mA/cm² above the band gap of 2.27 eV, of which a film 500 nm thick on a mirror, with no reflection at its front, absorbs 2.6 by direct transitions. With only the radiative loss of a perfect absorber with that gap, a film's efficiency would be 4.7%.", "A weaker band lies below the main absorption, and the onset at 1 per μm may be either's.", "The remaining notes are on the crystal's structure and ground state.", "The lowest calculated mixture of competing phases rests on the fitted energy of Co, with which that metal's compounds are usually off by 0.1 eV for each of its atoms, and seldom by over 0.3. Alloys and other metal-rich compounds of Co are left out in r²SCAN+U, and one of them might lower the mixture."]}, "run_times": {"this_property": ["HSE06 single point with band energies (32 atoms, 24 k-points, bands at 4 k-points, spin-polarised): 71 s on 16 vCPUs (AMD EPYC).", "r²SCAN+U single point with independent-particle optics (32 atoms, 140 k-points, 234 bands, k·p interpolation between the k-points, spin-polarised): 2.0 min on 16 vCPUs (AMD EPYC).", "r²SCAN+U single point with independent-particle optics (32 atoms, 140 k-points, 1 k-point for the optics, 59 empty bands, spin-polarised): 91 s on 16 vCPUs (AMD EPYC).", "Together these used 75 vCPU-minutes."]}}